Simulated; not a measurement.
{"material": "amorphous SiO₂/largely crystalline HfO₂ with an oxide layer of 75% Mo and 25% V", "family": "dipole layers between amorphous silica and largely crystalline hafnia", "design": {"dopant": "V", "codopant": "Mo", "share": 75}, "added_cations_1e14_per_cm2": {"Mo": 5.44, "V": 1.81}, "method": "Learned potentials made this structure. NEP89 quenched the two films, and PET-MAD relaxed them, and then, with every mass set to 25 u, melted the middle of the stack at 5000 K, held it at 3200 K for 4.5 ps, cooled it to 1400 K in 9 ps and then to 100 K, and relaxed it. r²SCAN at 500 eV (PAW, Γ point, dipole correction) then relaxed it for up to 12 steps, towards 0.12 eV/Å. Atoms tagged 0 stayed where the potentials put them, and those tagged 2 moved as one body. The undoped stacks' and crystalline oxides' values were calculated beforehand in the DFT code, with the same PAW files. A threshold shift is the vacuum step of a blank, which is the same stack with a layer of HfO₂, less this stack's.", "check_against_measurements": "This method missed its check: for six elements, differences between mean shifts were 0.32 V off, where 0.25 was allowed and predicting no change gives 0.44. That supports a large change's direction, and not its size. The other quantities are unchecked. No measured shift was compared for Mo. No measured shift was compared for V.", "limits": "There is no silicon channel, gate metal or fixed charge, and the layer was put at the interface by hand. The potentials have no explicit long-range electrostatics. PET-MAD's energies favour large dipoles more than r²SCAN's do, so it probably exaggerates differences between layers. The slab's free faces can set its gap. The melt's height is fixed by an assumed volume for each oxide, which the added thickness mostly repeats.", "note": "This is one small glass. Its step scatters from glass to glass by 0.6 to 1.2 V, depending on the layer, so only the mean of many is a prediction. A state's shares are as the DFT code divides it among the atoms, and another division would give other shares.", "zero_of_the_shifts": "The blank only adds HfO₂ to HfO₂, which should shift nothing, yet its vacuum step lies 0.26 ± 0.05 V from that of the stack with no layer, for an unknown cause. So the zero of these shifts is unsure by about that much, and those from the blank were mostly more negative than the measured ones. This layer's mean shift is negative from the blank and positive from the stack with no layer, so the calculation doesn't show which way it moves a threshold.", "threshold_shift_of_all_cells_V": {"mean": -0.216, "standard_error": 0.086, "cells": 121, "mean_from_the_stack_with_no_layer": 0.033}, "r2SCAN": {"vacuum_step_hafnia_less_silica_eV": -0.992, "slab_gap_eV": 2.025, "highest_filled_state_shares": {"O": 0.93, "Si": 0.0, "Hf": 0.06, "Mo": 0.0, "V": 0.0}, "lowest_empty_state_shares": {"O": 0.3, "Si": 0.0, "Hf": 0.04, "Mo": 0.2, "V": 0.46}, "threshold_shift_V": -0.422, "largest_force_left_eV_per_angstrom": 0.048, "dopants": {"Mo": {"effective_coordination_number": 3.96, "oxygen_bond_angstrom": 1.79, "share_of_its_oxygens_on_Si": 0.17, "share_of_its_oxygens_on_Hf": 0.54}, "V": {"effective_coordination_number": 4.29, "oxygen_bond_angstrom": 1.767, "share_of_its_oxygens_on_Si": 0.0, "share_of_its_oxygens_on_Hf": 0.89}}, "Si_O_Si_bridges": 46, "oxygens_on_one_Si": 4, "O_O_bonds": 0}, "structure_from_the_learned_potentials": {"cell_angstrom": [10.5, 10.5, 31.0], "elements": "O O O O O Si Si O Si Si Si O Si Si O O O Si O Si Si O O Si Si Si O O O O O Si O O O O O O O O Si O O O Si O O O O O O O O Si O O O Si Si O Si Si Si O Si O Si O O O O O Hf O O O Hf O Hf O O O O O O O Hf O O O Hf Hf O O O O Hf O O O O O O Hf Hf O Hf O Hf O O Hf O O Hf Hf O O Hf O Hf O Hf O Hf O Hf O O Hf O Hf O O Hf O O O O O O O Hf Hf O Mo O V O O Mo O O O O O O O V O O O O Mo O Mo O Mo O O O O O Mo O", "tags": "1010110000001111001011010011000100110011101000010101110010110100101101102112222212121122122122212121111111122221112221122112111222121212212112111111111111111111111111111111111", "positions_angstrom": [[10.111, 7.276, 10.895], [6.463, 9.793, 5.456], [8.436, 5.977, 12.408], [7.145, 3.904, 5.837], [5.791, 5.641, 12.754], [9.396, 0.72, 9.246], [5.062, 9.721, 6.294], [4.737, 3.018, 6.38], [2.286, 0.317, 6.373], [1.471, 7.931, 7.642], [6.609, 5.971, 8.729], [3.157, 4.156, 8.11], [2.258, 5.335, 12.116], [9.787, 5.796, 11.517], [1.333, 8.118, 9.216], [3.452, 4.366, 12.717], [5.326, 6.929, 8.354], [5.747, 4.28, 6.571], [2.432, 6.715, 12.98], [3.699, 2.698, 7.57], [0.431, 8.602, 10.443], [4.571, 1.776, 11.392], [3.79, 0.089, 5.737], [5.009, 4.356, 13.325], [8.681, 3.822, 6.404], [6.807, 9.943, 8.723], [10.013, 9.906, 10.032], [4.352, 9.079, 11.739], [4.597, 8.189, 6.184], [6.177, 4.528, 8.122], [0.676, 4.201, 8.748], [3.618, 1.7, 10.119], [8.748, 3.639, 8.024], [8.982, 10.395, 5.517], [0.61, 5.133, 12.268], [6.767, 6.046, 10.335], [1.889, 9.407, 7.085], [8.011, 6.479, 8.008], [9.803, 2.143, 9.934], [7.756, 0.671, 9.243], [2.162, 4.188, 9.393], [4.516, 2.015, 8.788], [2.548, 4.377, 16.452], [9.978, 0.842, 7.733], [9.97, 1.032, 6.117], [5.452, 10.163, 7.833], [8.366, 7.775, 5.694], [2.417, 2.789, 10.194], [2.732, 6.909, 7.39], [1.554, 8.991, 11.576], [0.962, 0.732, 5.509], [4.991, 1.052, 14.062], [2.937, 0.227, 10.21], [2.922, 9.867, 11.593], [9.45, 2.54, 5.758], [2.49, 1.681, 7.247], [6.722, 7.992, 12.243], [7.912, 9.303, 6.035], [5.975, 9.256, 11.582], [6.356, 9.14, 10.02], [9.066, 6.73, 6.748], [6.942, 6.406, 11.919], [4.341, 6.862, 7.045], [4.889, 5.607, 6.14], [5.569, 1.531, 12.616], [9.337, 5.275, 6.067], [9.746, 3.644, 9.292], [6.458, 0.222, 12.172], [0.046, 7.358, 7.079], [2.459, 5.366, 10.484], [9.31, 4.718, 10.402], [7.828, 9.237, 7.668], [9.509, 9.364, 24.004], [6.402, 7.595, 16.658], [3.925, 5.926, 21.821], [0.122, 0.614, 23.725], [6.841, 7.613, 25.095], [5.69, 2.363, 25.534], [4.25, 2.362, 24.015], [2.881, 9.355, 25.477], [8.95, 9.397, 21.828], [0.437, 5.864, 25.54], [2.84, 0.261, 12.943], [5.69, 5.867, 25.534], [6.672, 2.644, 16.777], [8.996, 4.395, 19.73], [6.842, 4.114, 25.1], [2.88, 5.858, 25.488], [3.951, 2.308, 21.859], [0.123, 4.112, 23.728], [9.507, 2.364, 24.007], [2.694, 7.629, 21.31], [2.844, 0.612, 23.529], [5.37, 4.112, 23.719], [2.881, 2.354, 25.493], [3.95, 9.253, 21.815], [9.508, 5.864, 24.003], [1.443, 2.367, 21.797], [0.438, 2.361, 25.544], [9.149, 2.455, 21.883], [9.333, 0.5, 19.861], [4.391, 2.065, 18.218], [4.175, 7.519, 19.769], [5.159, 2.27, 20.095], [1.161, 7.824, 17.678], [7.13, 6.832, 19.273], [10.476, 9.327, 20.37], [5.371, 7.61, 23.709], [4.253, 5.86, 24.014], [2.847, 7.6, 23.529], [8.129, 2.367, 25.472], [8.031, 7.389, 21.39], [5.349, 9.425, 18.64], [3.967, 4.074, 20.047], [1.59, 7.609, 25.114], [1.588, 4.109, 25.12], [8.098, 4.114, 23.515], [1.387, 5.923, 21.338], [5.183, 5.707, 20.071], [8.097, 0.618, 23.515], [6.838, 0.614, 25.098], [5.005, 5.695, 17.818], [2.396, 0.713, 21.532], [8.129, 9.364, 25.465], [2.53, 4.004, 21.469], [2.786, 6.765, 17.648], [7.99, 0.927, 21.364], [2.845, 4.101, 23.536], [0.439, 9.361, 25.541], [4.254, 9.36, 24.006], [1.179, 1.716, 17.538], [1.59, 0.61, 25.116], [1.333, 9.403, 21.824], [0.126, 7.614, 23.72], [7.821, 4.079, 21.424], [5.69, 9.364, 25.528], [8.13, 5.867, 25.467], [9.155, 7.537, 17.302], [8.1, 7.611, 23.513], [6.618, 2.536, 21.679], [9.281, 5.704, 21.852], [5.368, 0.614, 23.713], [2.928, 0.801, 18.125], [4.374, 8.024, 17.46], [7.884, 4.95, 17.278], [1.338, 7.676, 14.185], [1.527, 8.136, 19.657], [5.185, 9.444, 20.367], [4.908, 4.389, 14.955], [9.204, 2.19, 17.777], [7.653, 6.73, 17.563], [0.368, 6.018, 18.46], [2.991, 1.086, 15.909], [7.192, 1.786, 19.299], [6.462, 4.052, 19.506], [3.852, 6.834, 15.483], [3.732, 0.497, 20.007], [2.056, 9.219, 14.718], [10.437, 0.921, 18.352], [6.657, 5.777, 21.529], [5.973, 3.073, 12.937], [9.58, 7.522, 20.138], [1.288, 0.532, 19.637], [3.604, 0.023, 14.711], [10.472, 9.778, 17.863], [7.623, 3.082, 18.072], [2.768, 9.314, 17.536], [0.028, 5.371, 20.038], [10.335, 7.988, 13.509], [1.065, 3.957, 19.906], [6.028, 0.356, 20.872], [0.91, 6.948, 15.729], [4.561, 9.351, 15.571], [3.962, 5.285, 16.326], [6.366, 8.464, 21.061]]}, "structure_after_r2SCAN": {"cell_angstrom": [10.5, 10.5, 31.0], "elements": "O O O O O Si Si O Si Si Si O Si Si O O O Si O Si Si O O Si Si Si O O O O O Si O O O O O O O O Si O O O Si O O O O O O O O Si O O O Si Si O Si Si Si O Si O Si O O O O O Hf O O O Hf O Hf O O O O O O O Hf O O O Hf Hf O O O O Hf O O O O O O Hf Hf O Hf O Hf O O Hf O O Hf Hf O O Hf O Hf O Hf O Hf O Hf O O Hf O Hf O O Hf O O O O O O O Hf Hf O Mo O V O O Mo O O O O O O O V O O O O Mo O Mo O Mo O O O O O Mo O", "tags": "1010110000001111001011010011000100110011101000010101110010110100101101102112222212121122122122212121111111122221112221122112111222121212212112111111111111111111111111111111111", "positions_angstrom": [[10.028, 7.26, 10.817], [6.463, 9.793, 5.456], [8.357, 5.978, 12.391], [7.145, 3.904, 5.837], [5.707, 5.602, 12.738], [9.379, 0.73, 9.238], [5.062, 9.721, 6.294], [4.737, 3.018, 6.38], [2.286, 0.317, 6.373], [1.471, 7.931, 7.642], [6.609, 5.971, 8.729], [3.157, 4.156, 8.11], [2.146, 5.369, 12.097], [9.692, 5.799, 11.478], [1.312, 8.116, 9.209], [3.323, 4.394, 12.708], [5.326, 6.929, 8.354], [5.747, 4.28, 6.571], [2.256, 6.756, 12.949], [3.699, 2.698, 7.57], [0.368, 8.589, 10.408], [4.53, 1.74, 11.399], [3.79, 0.089, 5.737], [4.86, 4.375, 13.353], [8.681, 3.822, 6.404], [6.807, 9.943, 8.723], [9.961, 9.896, 10.004], [4.263, 9.083, 11.693], [4.597, 8.189, 6.184], [6.177, 4.528, 8.122], [0.676, 4.201, 8.748], [3.598, 1.698, 10.112], [8.748, 3.639, 8.024], [8.982, 10.395, 5.517], [0.506, 5.131, 12.231], [6.726, 6.046, 10.333], [1.889, 9.407, 7.085], [8.011, 6.479, 8.008], [9.805, 2.143, 9.932], [7.741, 0.696, 9.214], [2.159, 4.202, 9.39], [4.516, 2.015, 8.788], [2.129, 4.307, 16.174], [9.978, 0.842, 7.733], [9.97, 1.032, 6.117], [5.452, 10.163, 7.833], [8.366, 7.775, 5.694], [2.425, 2.814, 10.2], [2.732, 6.909, 7.39], [1.48, 8.986, 11.538], [0.962, 0.732, 5.509], [4.77, 1.036, 14.134], [2.876, 0.244, 10.171], [2.837, 9.876, 11.553], [9.45, 2.54, 5.758], [2.49, 1.681, 7.247], [6.604, 7.971, 12.252], [7.912, 9.303, 6.035], [5.89, 9.263, 11.604], [6.351, 9.197, 10.055], [9.066, 6.73, 6.748], [6.852, 6.394, 11.922], [4.341, 6.862, 7.045], [4.889, 5.607, 6.14], [5.417, 1.504, 12.713], [9.337, 5.275, 6.067], [9.743, 3.641, 9.287], [6.332, 0.197, 12.293], [0.046, 7.358, 7.079], [2.394, 5.401, 10.471], [9.241, 4.711, 10.37], [7.828, 9.237, 7.668], [8.812, 9.255, 23.975], [5.792, 7.456, 16.642], [3.264, 5.838, 21.788], [-0.575, 0.505, 23.695], [6.144, 7.505, 25.066], [4.992, 2.255, 25.505], [3.553, 2.253, 23.986], [2.184, 9.246, 25.448], [8.292, 9.29, 21.772], [-0.26, 5.755, 25.511], [2.71, 0.278, 12.889], [4.993, 5.758, 25.505], [6.06, 2.556, 16.789], [8.404, 4.274, 19.695], [6.145, 4.006, 25.071], [2.183, 5.75, 25.459], [3.286, 2.183, 21.827], [-0.574, 4.003, 23.698], [8.81, 2.255, 23.978], [2.046, 7.526, 21.281], [2.147, 0.503, 23.5], [4.673, 4.003, 23.689], [2.184, 2.246, 25.464], [3.292, 9.157, 21.787], [8.811, 5.755, 23.974], [0.792, 2.266, 21.709], [-0.259, 2.252, 25.515], [8.5, 2.347, 21.846], [8.735, 0.403, 19.816], [3.77, 1.996, 18.214], [3.555, 7.43, 19.74], [4.532, 2.154, 20.089], [0.58, 7.7, 17.632], [6.55, 6.754, 19.261], [9.852, 9.218, 20.325], [4.674, 7.501, 23.68], [3.556, 5.751, 23.985], [2.15, 7.491, 23.499], [7.432, 2.259, 25.443], [7.399, 7.278, 21.354], [4.779, 9.33, 18.65], [3.376, 3.968, 20.065], [0.893, 7.5, 25.084], [0.891, 4.0, 25.091], [7.4, 4.005, 23.486], [0.726, 5.838, 21.325], [4.56, 5.61, 20.06], [7.4, 0.509, 23.486], [6.141, 0.506, 25.068], [4.418, 5.574, 17.828], [1.758, 0.61, 21.482], [7.432, 9.256, 25.436], [1.878, 3.904, 21.43], [2.213, 6.66, 17.602], [7.364, 0.814, 21.321], [2.148, 3.993, 23.507], [-0.258, 9.253, 25.512], [3.557, 9.251, 23.977], [0.573, 1.605, 17.49], [0.893, 0.501, 25.086], [0.684, 9.293, 21.787], [-0.572, 7.506, 23.69], [7.183, 3.97, 21.39], [4.993, 9.255, 25.498], [7.432, 5.759, 25.438], [8.538, 7.452, 17.205], [7.402, 7.503, 23.483], [5.973, 2.434, 21.661], [8.626, 5.595, 21.822], [4.671, 0.505, 23.684], [2.323, 0.72, 18.073], [3.786, 7.964, 17.474], [7.294, 4.848, 17.261], [1.093, 7.707, 14.115], [0.918, 8.042, 19.608], [4.557, 9.337, 20.372], [4.668, 4.506, 14.964], [8.588, 2.07, 17.751], [7.066, 6.626, 17.544], [-0.283, 5.932, 18.391], [2.564, 1.09, 15.872], [6.575, 1.667, 19.29], [5.869, 3.959, 19.496], [3.34, 6.856, 15.463], [3.122, 0.37, 19.964], [1.764, 9.27, 14.612], [9.82, 0.8, 18.305], [6.014, 5.672, 21.51], [5.792, 3.052, 13.051], [8.988, 7.39, 20.124], [0.677, 0.421, 19.588], [3.31, 0.057, 14.723], [9.857, 9.655, 17.82], [7.022, 2.984, 18.076], [2.177, 9.229, 17.488], [-0.597, 5.294, 19.989], [10.148, 8.046, 13.33], [0.499, 3.921, 19.824], [5.402, 0.238, 20.894], [0.475, 7.016, 15.615], [4.151, 9.371, 15.669], [3.504, 5.272, 16.246], [5.708, 8.337, 21.079]]}, "run_times": ["melt and quench of 2 cells with the learned potential PET-MAD, 64 runs (175 atoms): 3,344 to 6,126 s each on 4 vCPUs (AMD EPYC, Intel Xeon).", "r²SCAN relaxation, 128 runs (175 atoms): 108 to 1,922 s each on 16 vCPUs (AMD EPYC, Intel Xeon).", "HSE06 single point, 3 runs (175 atoms): 608 to 1,364 s each on 16 vCPUs (AMD EPYC, Intel Xeon)."]}